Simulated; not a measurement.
{"property": "binding energies and charge levels of a defect pair", "host": "rock-salt MgO", "formula": "MgO", "space_group": "Fm-3m", "defect": "B on a site of Mg next to N on a site of O", "symbol": "B_Mg–N_O", "method": "The defects' values and the gaps are calculated by DFT, and not measured. The main ones are the hybrid HSE06's, with PBE0's and r²SCAN's beside them where those were obtained. The program is the DFT code, a plane-wave PAW code, at 420 eV, with one mean-value k-point in each supercell. In every functional the cell is held at r²SCAN's lattice, and the host's sites and the distances between them are r²SCAN's. At each charge r²SCAN relaxed many starts in the small cell (sites, bonds made or broken, spins and random moves), and the best of those in the main cell. HSE06 then relaxed the best few at the charges that might be stable, with further starts where a carrier might settle on one atom. PBE0, whose gap is wider, relaxed HSE06's lowest states again. Charged cells have Kumagai and Oba's correction (Phys. Rev. B 89, 195205), by our own code, with the static permittivity. Band edges are the perfect crystal's in the same functional, a hybrid's from a coarse mesh plus r²SCAN's change to a fine one, and they aren't shifted to the measured gap. As a check of the size, r²SCAN's lowest structures were relaxed again in the large cell. There is no spin–orbit coupling, dispersion term or vibrational energy. Each run's spin is collinear and fixed. Open shells with no net spin were tried only on dangling bonds in a covalent crystal, or where some moments had turned over by themselves. Holes on separate anions were mostly tried only with parallel spins, so their net spin is undecided.", "known_error": "Against 60 measured levels of pairs, most of them in Si and none a deep one in an oxide, this method's HSE06 missed by 0.09 eV on average and by at most 0.42, so close levels or spins may be in the wrong order, and 14 of the 60 came out metastable or at or beyond a band's edge. Against 18 measured binding energies HSE06 missed by 0.21 eV on average and by at most 0.74, nearly always binding too strongly. Other functionals' values weren't checked against measurements. Levels in wide-gap oxides and nitrides are probably less sure, since they move with the share of exact exchange. The large cell moved about 95% of r²SCAN's levels and bindings by 0.09 eV or less, though it tends to move a layered host's further. Searching 61 defects again, with three times the random moves, found a lower state in HSE06 for 5 of them, by 0.2 to 0.5 eV, and at 7 of 183 stable charges.", "definitions": "The two parts are nearest neighbours of their kinds of site, except where an atom has left its site and joins them, and an interstitial lies beside its partner or on an atom beside it. A binding energy is the separate parts' energy less the pair's, so it's positive where they attract. At a fixed charge the parts share it in the cheapest way that their counted states allow, which may leave a hole (h⁺) or an electron (e⁻) to the crystal. At a given Fermi level each has its own stable charge, and electrons come and go at that level. A neutral defect is the lowest of its neutral state and its charged ones with their carriers given to the crystal, at the band's edge or self-trapped. Each charge has the lowest sites, shape and spin that were found for it, so a level may join states on unlike sites. Levels are thermodynamic. Stable charges, structures and unlabelled values are HSE06's. A level at or just beyond an edge is of a localised state, and may lie inside the real gap, above all where HSE06's is too narrow. Another functional's values are for the same charges, from its own valence band, and may lie outside its own gap. They're left out where no such state was obtained in it, or its lowest isn't counted. A state isn't counted if a carrier has over 30% of its weight spread on the far half of the atoms, so shallow, hydrogen-like levels are missing, and such a donor or acceptor shows as charged across the gap. Nor is one in which the host breaks down at an extreme charge, by joining its anions with more holes than the parts bring or by further atoms leaving their sites, though most that have a milder charge's shape do count, as do most pairs with v_O at +2. Such states weren't searched in full. A state's energy is its cell's less the perfect cell's, with its electrons exchanged at the valence band's top and no reservoir for its atoms. Its nearest atoms are in Å from its middle. An atom's moment is the spin in its share of the cell, which can be a neighbour's dangling bond's. A small v is a vacancy.", "notes_with_values_in_HSE06_unless_they_name_another_method": ["Some of these results are doubtful; see the notes after them."], "band_gap_eV": {"HSE06": 6.54, "PBE0": 7.28, "r2SCAN": 5.68}, "binding_energies": {"at_fixed_charge": [{"reaction": "B_Mg(+1) + N_O(+3) → B_Mg–N_O(+4)", "binding_eV": {"HSE06": 3.41, "PBE0": 3.42, "r2SCAN": 3.39, "r2SCAN_in_the_large_cell": 3.38}}, {"reaction": "B_Mg(+1) + N_O(-1) → B_Mg–N_O(0)", "binding_eV": {"HSE06": 2.1, "PBE0": 2.11, "r2SCAN": 2.19, "r2SCAN_in_the_large_cell": 2.18}}, {"reaction": "B_Mg(-1) + N_O(-1) → B_Mg–N_O(-2)", "binding_eV": {"HSE06": 1.55, "PBE0": 1.55, "r2SCAN": 1.58, "r2SCAN_in_the_large_cell": 1.6}}], "by_fermi_level_in_HSE06": [{"fermi_level": "the valence band's top", "reaction": "B_Mg(+1) + N_O(+4) + e⁻ → B_Mg–N_O(+4)", "binding_eV": {"HSE06": 3.2}}, {"fermi_level": "mid-gap", "reaction": "B_Mg(+1) + N_O(-1) → B_Mg–N_O(0)", "binding_eV": {"HSE06": 2.1}}, {"fermi_level": "the conduction band's bottom", "reaction": "B_Mg(-2) + N_O(-1) → B_Mg–N_O(-2) + e⁻", "binding_eV": {"HSE06": 1.52}}], "between_neutral_defects_in_HSE06": {"binding_eV": {"HSE06": 5.35}, "with_their_carriers_in_the_crystal": []}}, "stable_charges_in_HSE06": [4, 0, -2], "charge_transition_levels": [{"transition": "(+4/0)", "above_valence_band_eV": {"HSE06": 1.35, "PBE0": 1.73, "r2SCAN": 0.45, "r2SCAN_in_the_large_cell": 0.47}, "below_conduction_band_in_HSE06_eV": 5.19}, {"transition": "(0/-2)", "above_valence_band_eV": {"HSE06": 6.23, "PBE0": 6.62, "r2SCAN": 5.4, "r2SCAN_in_the_large_cell": 5.37}, "below_conduction_band_in_HSE06_eV": 0.31}], "levels_of_metastable_charges_between": [{"transition": "(+4/+3)", "above_valence_band_eV": {"HSE06": 1.37, "PBE0": 1.74, "r2SCAN": 0.34, "r2SCAN_in_the_large_cell": 0.38}, "below_conduction_band_in_HSE06_eV": 5.17}, {"transition": "(+3/+2)", "above_valence_band_eV": {"HSE06": 1.84, "r2SCAN": 0.87}, "below_conduction_band_in_HSE06_eV": 4.71}, {"transition": "(+2/+1)", "above_valence_band_eV": {"HSE06": 1.05, "r2SCAN": 0.12}, "below_conduction_band_in_HSE06_eV": 5.49}, {"transition": "(+1/0)", "above_valence_band_eV": {"HSE06": 1.14, "r2SCAN": 0.48}, "below_conduction_band_in_HSE06_eV": 5.4}, {"transition": "(0/-1)", "above_valence_band_eV": {"HSE06": 6.4, "r2SCAN": 5.43}, "below_conduction_band_in_HSE06_eV": 0.14}, {"transition": "(-1/-2)", "above_valence_band_eV": {"HSE06": 6.06, "r2SCAN": 5.36}, "below_conduction_band_in_HSE06_eV": 0.48}], "parts_alone": {"B_Mg": {"stable_charges_in_HSE06": [1, 0, -1, -2], "charge_transition_levels": [{"transition": "(+1/0)", "above_valence_band_eV": {"HSE06": 5.69, "PBE0": 6.07, "r2SCAN": 4.74, "r2SCAN_in_the_large_cell": 4.74}, "below_conduction_band_in_HSE06_eV": 0.85}, {"transition": "(0/-1)", "above_valence_band_eV": {"HSE06": 6.22, "PBE0": 6.6, "r2SCAN": 5.43, "r2SCAN_in_the_large_cell": 5.42}, "below_conduction_band_in_HSE06_eV": 0.32}, {"transition": "(-1/-2)", "above_valence_band_eV": {"HSE06": 6.52, "PBE0": 6.91, "r2SCAN": 5.8, "r2SCAN_in_the_large_cell": 5.76}, "below_conduction_band_in_HSE06_eV": 0.02}]}, "N_O": {"stable_charges_in_HSE06": [4, 3, 1, 0, -1], "charge_transition_levels": [{"transition": "(+4/+3)", "above_valence_band_eV": {"HSE06": 0.21, "PBE0": 0.58, "r2SCAN": -0.62, "r2SCAN_in_the_large_cell": -0.57}, "below_conduction_band_in_HSE06_eV": 6.33}, {"transition": "(+3/+1)", "above_valence_band_eV": {"HSE06": 0.29, "PBE0": 0.66, "r2SCAN": -0.79, "r2SCAN_in_the_large_cell": -0.75}, "below_conduction_band_in_HSE06_eV": 6.25}, {"transition": "(+1/0)", "above_valence_band_eV": {"HSE06": 1.07, "PBE0": 1.45, "r2SCAN": 0.42, "r2SCAN_in_the_large_cell": 0.43}, "below_conduction_band_in_HSE06_eV": 5.47}, {"transition": "(0/-1)", "above_valence_band_eV": {"HSE06": 2.45, "PBE0": 2.84, "r2SCAN": 1.77, "r2SCAN_in_the_large_cell": 1.76}, "below_conduction_band_in_HSE06_eV": 4.1}], "levels_of_metastable_charges_between": [{"transition": "(+3/+2)", "above_valence_band_eV": {"HSE06": 0.45, "PBE0": 0.82, "r2SCAN": -0.57, "r2SCAN_in_the_large_cell": -0.53}, "below_conduction_band_in_HSE06_eV": 6.09}, {"transition": "(+2/+1)", "above_valence_band_eV": {"HSE06": 0.12, "PBE0": 0.5, "r2SCAN": -1.01, "r2SCAN_in_the_large_cell": -0.98}, "below_conduction_band_in_HSE06_eV": 6.42}]}}, "states": [{"method": "HSE06", "charge": 5, "stable_for_fermi_levels_eV": null, "net_spin_μB": 1, "structure": "One B lies 0.79 Å from a 6-fold site of Mg, with 3 O at 1.45 to 1.48 Å, 1 N at 1.59 Å and 3 Mg at 2.48 to 2.51 Å. One N lies 0.80 Å from a 6-fold site of Mg, with 2 O at 1.33 Å, 1 B at 1.59 Å and 1 Mg at 2.51 Å. A 6-fold site of O is empty, 2.62 Å from the B and 1.93 Å from the N. Those two atoms are 1.59 Å apart. Its largest moments, in μB, are 0.52 on N, 0.18 on O and 0.17 on O.", "energy_eV": {"HSE06": 1950.671}, "of_which_Kumagai_Oba_correction_eV": 4.088}, {"method": "HSE06", "charge": 4, "stable_for_fermi_levels_eV": [0.0, 1.35], "net_spin_μB": 0, "structure": "One B lies 0.70 Å from a 6-fold site of Mg, with 3 O at 1.49 to 1.50 Å, 1 N at 1.54 Å and 3 Mg at 2.53 to 2.54 Å. One N lies 0.85 Å from a 6-fold site of Mg, with 2 O at 1.45 Å, 1 B at 1.54 Å and 3 Mg at 2.45 to 2.53 Å. A 6-fold site of O is empty, 2.55 Å from the B and 1.73 Å from the N. Those two atoms are 1.54 Å apart.", "energy_eV": {"HSE06": 1950.044}, "of_which_Kumagai_Oba_correction_eV": 2.518, "nearest_atoms": ["B 1.12 0.44 0.43", "N 0.23 -0.46 -0.46", "O 0.65 -0.16 -1.81", "O 0.64 -1.81 -0.15", "O 0.79 0.10 1.85", "O 0.79 1.85 0.10", "O 2.55 0.12 0.12", "Mg -1.36 0.04 2.26", "Mg -1.41 -0.03 -2.22", "Mg -1.36 2.27 0.03", "Mg -1.41 -2.23 -0.02", "Mg -3.67 0.02 0.02", "Mg 0.76 2.21 2.20", "Mg 0.74 -2.21 -2.21", "Mg 2.91 0.04 2.19", "Mg 2.92 2.20 0.04", "O -1.36 -2.09 -2.08", "O -1.31 -1.99 2.03", "O -1.31 2.03 -1.99", "O -3.40 0.02 2.06", "O -1.33 2.07 2.07", "O -3.41 2.07 0.02", "O -3.42 0.01 -2.02", "O -3.42 -2.03 0.02"]}, {"method": "HSE06", "charge": 3, "stable_for_fermi_levels_eV": null, "net_spin_μB": 1, "structure": "One B lies 0.67 Å from a 6-fold site of Mg, with 3 O at 1.48 to 1.55 Å, 1 N at 1.53 Å and 2 Mg at 2.54 to 2.55 Å. One N lies 0.96 Å from a 6-fold site of Mg, with 1 O at 1.40 Å, 1 B at 1.53 Å and 1 Mg at 2.18 Å. A 6-fold site of O is empty, 2.50 Å from the B and 1.56 Å from the N. Those two atoms are 1.53 Å apart. Its largest moments, in μB, are 0.70 on N, 0.12 on O and 0.10 on O.", "energy_eV": {"HSE06": 1951.413}, "of_which_Kumagai_Oba_correction_eV": 1.384}, {"method": "HSE06", "charge": 2, "stable_for_fermi_levels_eV": null, "net_spin_μB": 0, "structure": "One B lies 0.44 Å from a 6-fold site of Mg, with 2 O at 1.42 Å and 1 N at 1.44 Å. One N lies between the sites, with 1 B at 1.44 Å, 1 O at 1.54 Å and 3 Mg at 2.11 to 2.53 Å. A 6-fold site of O is empty, 2.37 Å from the B and 1.37 Å from the N. Those two atoms are 1.44 Å apart.", "energy_eV": {"HSE06": 1953.249}, "of_which_Kumagai_Oba_correction_eV": 0.549}, {"method": "HSE06", "charge": 1, "stable_for_fermi_levels_eV": null, "net_spin_μB": 1, "structure": "One B lies 0.91 Å from a 6-fold site of Mg, with 2 O at 1.41 Å, 1 N at 1.44 Å and 3 Mg at 2.43 to 2.47 Å. One N lies 0.34 Å from a 6-fold site of O, with 1 B at 1.44 Å, 5 Mg at 2.23 to 2.50 Å and 2 O at 2.44 Å. Those two atoms are 1.44 Å apart. Its largest moments, in μB, are 0.75 on N.", "energy_eV": {"HSE06": 1954.302}, "of_which_Kumagai_Oba_correction_eV": 0.129}, {"method": "HSE06", "charge": 0, "stable_for_fermi_levels_eV": [1.35, 6.23], "net_spin_μB": 0, "structure": "One B lies 0.96 Å from a 6-fold site of Mg, with 1 N at 1.41 Å, 2 O at 1.46 Å and 3 Mg at 2.35 to 2.44 Å. One N lies on a 6-fold site of O, with 1 B at 1.41 Å, 5 Mg at 2.12 to 2.29 Å and 2 O at 2.50 Å. Those two atoms are 1.41 Å apart.", "energy_eV": {"HSE06": 1955.443}, "of_which_Kumagai_Oba_correction_eV": 0, "nearest_atoms": ["B -0.63 -0.22 0.22", "N 0.63 0.22 -0.22", "O -1.18 0.20 1.50", "O -1.18 -1.50 -0.20", "Mg 0.95 0.32 1.87", "Mg 0.95 -1.88 -0.32", "Mg 0.76 0.29 -2.37", "Mg 0.76 2.38 -0.29", "Mg 2.92 0.30 -0.29", "Mg -1.26 -1.89 1.89", "O 0.86 -1.84 1.84", "O -1.28 0.30 -2.56", "O -1.28 2.56 -0.30"]}, {"method": "HSE06", "charge": -1, "stable_for_fermi_levels_eV": null, "net_spin_μB": 1, "structure": "One B lies 0.73 Å from a 6-fold site of Mg, with 1 N at 1.42 Å, 1 O at 1.50 Å and 1 Mg at 2.38 Å. One N lies on a 6-fold site of O, with 1 B at 1.42 Å, 5 Mg at 2.08 to 2.21 Å and 1 O at 2.54 Å. Those two atoms are 1.42 Å apart. Its largest moments, in μB, are 0.66 on B.", "energy_eV": {"HSE06": 1961.847}, "of_which_Kumagai_Oba_correction_eV": 0.231}, {"method": "HSE06", "charge": -2, "stable_for_fermi_levels_eV": [6.23, 6.54], "net_spin_μB": 0, "structure": "One B lies 0.80 Å from a 6-fold site of Mg, with 1 N at 1.33 Å, 4 O at 2.50 Å and 7 Mg at 2.51 to 2.99 Å. One N lies on a 6-fold site of O, with 1 B at 1.33 Å and 5 Mg at 2.07 to 2.18 Å. Those two atoms are 1.33 Å apart.", "energy_eV": {"HSE06": 1967.91}, "of_which_Kumagai_Oba_correction_eV": 0.808, "nearest_atoms": ["B -0.67 0.00 0.00", "N 0.67 0.00 0.00", "Mg 2.74 0.00 0.00", "Mg 0.59 0.00 -2.17", "Mg 0.59 0.00 2.17", "Mg 0.59 2.18 0.00", "Mg 0.59 -2.18 0.00", "O -1.47 0.00 -2.37", "O -1.47 0.00 2.37", "O -1.47 2.37 0.00", "O -1.47 -2.37 0.00"]}], "search": {"charges_tried": [-4, -3, -2, -1, 0, 1, 2, 3, 4, 5, 6], "r2SCAN_relaxations_in_the_small_cell": 524, "r2SCAN_relaxations_in_the_main_cell": 66, "HSE06_relaxations": 22}, "host_crystal": {"lattice": "relaxed in r²SCAN", "primitive_cell_Å": ["2.1022 -2.1022 0.0000", "-2.1022 0.0000 -2.1022", "2.1022 2.1022 0.0000"], "atoms_Å": ["Mg 0.0000 0.0000 0.0000", "O 2.1022 0.0000 0.0000"], "static_permittivity_in_r2SCAN_xx_yy_zz": [9.8, 9.8, 9.8], "supercells": {"small": {"atoms": 78, "nearest_image_Å": 9.9}, "main": {"atoms": 160, "nearest_image_Å": 12.6, "matrix": [[1, 4, 5], [-1, -2, 3], [3, -2, -1]], "k_point": [0.23, -0.23, -0.25]}, "large": {"atoms": 350, "nearest_image_Å": 16}}}, "notes_on_the_results": {"notes_with_values_in_HSE06_unless_they_name_another_method": ["B_Mg–N_O(+4) has rearranged so that the N lies 0.85 Å from a site of Mg, so its binding and levels aren't those of a plain pair on nearest sites.", "B_Mg–N_O(+4) has a charge correction of 2.5 eV, so its energy is less sure.", "B_Mg(-2) has more electrons than such parts usually hold, near the conduction band, so some may be the host's own.", "N_O(+4) has a charge correction of 2.9 eV, so its energy is less sure."]}, "run_times": ["search of many r²SCAN relaxations, four at a time, in the small cell, 14 runs (78 atoms): 515 to 1,236 s each on 16 vCPUs (AMD EPYC).", "r²SCAN relaxation, in the main cell, 69 runs: 43 to 326 s each on 8 vCPUs (AMD EPYC, Intel Xeon).", "HSE06 band edges, in the primitive cell (2 atoms): 10 s on 32 vCPUs (AMD EPYC).", "r²SCAN band edges, in the primitive cell, 2 runs (2 atoms): 6 to 21 s each on 32 vCPUs (AMD EPYC).", "HSE06 relaxation, in the main cell, 23 runs: 5 to 18 s each on one H100.", "r²SCAN relaxation, in the large cell, 5 runs: 6 to 9 s each on one H100.", "PBE0 relaxation, in the main cell, 5 runs: 5 to 8 s each on one H100.", "PBE0 band edges, in the primitive cell (2 atoms): 7 s on 32 vCPUs (AMD EPYC)."]}